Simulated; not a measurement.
{"step": "CCHCHCC(CHC)CHO* → CCHCCHO* + CCHCHC*", "face": "Ru(10-15)", "about": "Part of a network of reactions for the thermal atomic layer deposition of Ru on itself. The slab was cut from the crystal at rev-vdW-DF2's lattice (a = 2.711, c = 4.276 Å), and is 7.2 Å thick, with its lowest 50% of atoms held. It has narrow (0001) terraces, between steps of both close-packed sorts. In rev-vdW-DF2's tests of this slab with Cl, CO and an adatom, a finer k-mesh than the energies' moved an energy of adsorption by up to 0.01 eV (0.6%), a wider cell (where the site was the same) by 0.01 eV (0.6%), and more held layers by 0.13 eV (7.0%), where the percentages are of those energies' mean size.", "method": "Plane-wave PAW DFT in our DFT code. rev-vdW-DF2 made the structures and vibrations, from starts that learned potentials proposed, and r²SCAN+rVV10, optB88-vdW and RPBE are single points on those structures. optB88-vdW is close kin to rev-vdW-DF2, so their agreement shows little, and RPBE has no dispersion, so it binds large fragments too weakly. A star marks what is adsorbed. Each fragment is alone in its cell on a clean face, where a film that grows is crowded and rough. Energies are electronic, with no zero-point energy unless they say so. The slab is Ru80, with its lowest 40 atoms held, in a cell of 1.35 nm² by 22.5 Å, with a dipole correction. Its k-mesh is 2×2 shifted for structures and 3×3 for energies, which are extrapolated from a Gaussian smearing of 0.2 eV. Each energy had a search for lower electronic states. rev-vdW-DF2's also tested for a magnet, and the other methods have spin only where it found one. Wavenumbers are with the slab held still, so by the reduced mass the stretch of a bond to one of its atoms is too low, by up to about half where that atom is much the lighter. Reactants and products are each at their lowest found, and apart, from runs that aren't among those timed here. Atoms count as bonded within 1.22 times the sum of their covalent radii plus 0.1 Å, and hollows of different stacking aren't told apart.", "search": "The learned potential PET-MAD began 18 scans and 40 guesses with the bonds half made, and refined the lowest, which it also tried at 24 other places. Another learned potential climbed from 32 copies of the lowest tops. DFT tried 2 of the lowest paths, and a lower one may exist. Moves between sites and conformers are taken to be faster than the step. One calculator jumped between all these structures, which is the likely cause of any warning on its trajectory's energy.", "known_errors": ["Against 15 barriers of small molecules on Ru, Rh, Ir and NiAl, derived from measurements (three are those of functionals that match molecular beams, one of them RPBE), the mean absolute error was 0.41 eV (46% of the mean size) in rev-vdW-DF2, 0.50 (55%) in r²SCAN+rVV10, 0.35 (39%) in optB88-vdW and 0.16 (18%) in RPBE. On average rev-vdW-DF2 put the 7 from the gas 0.56 eV (77%) too low, the 5 splittings on the surface 0.29 eV (31%) too low and the 3 recombinations 0.28 eV (22%) too high. In rev-vdW-DF2, 29 differences between them of over 0.2 eV (0.87 on average) were 58% off, and 86% had the right sign. So rev-vdW-DF2 missed our pass mark (0.2 eV and 25%, with differences under 50% off and 85% right in sign). RPBE met it. Trends between faces are barely tested. No measured case had a halogen, a precursor or a large ligand, or was on Mo or a silicide.", "A random 162 steps were searched again on PET-MAD alone, about three times as hard and from another seed. In rev-vdW-DF2 its top was over 0.1 eV lower (about 14% of a typical barrier) in 24, and that much higher in 11. Only 10 of the lower ones were converged saddles that lead to the products, and those were at most 0.5 eV lower.", "As a test of the program alone, VASP made r²SCAN+rVV10 single points on the same structures for 1099 steps of smaller fragments without spin. Its barriers differed from our DFT code's by a mean 0.004 eV (0.6% of their mean size), and by at most 0.03."], "outcome": "The top is a saddle that was converged on DFT's forces, with a negative curvature along its mode. DFT relaxations from its two sides gave the structures before and after it. Those could stop at 0.05 eV/Å, so either may be a shelf and no true minimum.", "top_above_the_reactants_eV": {"rev-vdW-DF2": 0.55, "r²SCAN+rVV10": 0.55, "optB88-vdW": 0.62, "RPBE": 0.53, "range": "0.09 eV, 16% of their mean size (0.07 eV without RPBE)"}, "reaction_energy_eV": {"rev-vdW-DF2": -0.64, "r²SCAN+rVV10": -0.79, "optB88-vdW": -0.64, "RPBE": -0.8, "range": "0.16 eV, 22% of their mean size (0.15 eV without RPBE)", "signs": "agree"}, "rates": {"about": "By transition-state theory, at kT/h over the highest in free energy of the top and the two sides, with no tunnelling, diffusion or count of equivalent paths. Where two fragments meet, a constant is per site, and is to be multiplied by both coverages. The adsorbate's atoms vibrate harmonically on a rigid slab, with imaginary modes and those under 50 cm⁻¹ raised to that, which understates the entropy of what is loosely bound.", "°C": [200, 300, 400], "forward": {"rev-vdW-DF2_zero_point_change_to_the_top_eV": -0.05, "rev-vdW-DF2_prefactor_over_the_top_at_300_°C_per_s": "1.1e+13", "log10_rate_constant_per_s": {"rev-vdW-DF2": [7.6, 8.6, 9.3], "r²SCAN+rVV10": [7.6, 8.6, 9.3], "optB88-vdW": [6.8, 8.0, 8.8], "RPBE": [7.9, 8.8, 9.5], "range": [1.1, 0.8, 0.7], "range_without_RPBE": [0.8, 0.6, 0.5]}}, "backward": {"rev-vdW-DF2_zero_point_change_to_the_top_eV": -0.04, "rev-vdW-DF2_prefactor_over_the_top_at_300_°C_per_s": "4.5e+12", "log10_rate_constant_per_s": {"rev-vdW-DF2": [0.4, 2.6, 4.1], "r²SCAN+rVV10": [-1.2, 1.2, 3.0], "optB88-vdW": [-0.4, 1.9, 3.5], "RPBE": [-1.1, 1.4, 3.1], "range": [1.6, 1.4, 1.1], "range_without_RPBE": [1.6, 1.4, 1.1]}}}, "in_rev-vdW-DF2": {"apart": {"CCHCHCC(CHC)CHO*": "C to 3 Ru (×2); C to 1 Ru (×5); C to 4 Ru; O to 1 Ru", "CCHCHC*": "C to 4 Ru; C to 1 Ru (×2); C to 3 Ru", "CCHCCHO*": "C to 3 Ru; C to 1 Ru (×2); C to 2 Ru; O to 2 Ru"}, "along_the_path": {"before": {"eV_against_the_top_on_the_structures_mesh": -0.41, "parting_C6–C7_Å": 1.5, "bonded": "C to 4 Ru (×2); C to 1 Ru (×4); C to 3 Ru; C to 2 Ru; O to 1 Ru"}, "top": {"eV_against_the_top_on_the_structures_mesh": 0.0, "parting_C6–C7_Å": 1.92, "bonded": "C to 4 Ru (×2); C to 1 Ru (×4); C to 3 Ru; C to 2 Ru; O to 1 Ru"}, "after": {"eV_against_the_top_on_the_structures_mesh": -0.61, "parting_C6–C7_Å": 2.63, "bonded": "C to 4 Ru (×2); C to 1 Ru (×3); C to 3 Ru; C to 2 Ru; O to 1 Ru"}}, "at_the_top": {"bonds_to_the_slab_Å": {"C1–Ru(s)": [2.13, 2.15, 2.18, 2.19], "C2–Ru(s)": [2.19], "C4–Ru(s)": [2.34], "C6–Ru(s)": [2.09, 2.11, 2.12], "C7–Ru(s)": [2.15, 2.23], "C8–Ru(s)": [2.3], "C10–Ru(s)": [2.14, 2.15, 2.17, 2.21], "C11–Ru(s)": [2.29], "O13–Ru(s)": [2.01]}, "own_bonds_Å": {"C1–C2": 1.45, "C2–C4": 1.44, "C4–C6": 1.47, "C6–C7": 1.92, "C7–C8": 1.43, "C8–C10": 1.47, "C7–C11": 1.45, "C11–O13": 1.34}, "bader_charge_e": -2.23, "bader_charges_e": {"C1": -0.55, "C2": -0.09, "C4": -0.11, "C6": -0.42, "C7": -0.24, "C8": -0.05, "C10": -0.54, "C11": 0.57, "O13": -1.02}, "work_function_eV": {"clean": 4.87, "with_it": 4.59}, "d_band_centre_of_the_bonded_atoms_when_clean_eV": -1.44, "largest_move_of_a_slab_atom_Å": 0.21, "wavenumbers_cm-1": "391i 138 217 224 250 279 297 309 353 363 376 407 415 440 467 488 505 526 653 693 778 788 801 844 913 990 1050 1079 1116 1130 1206 1271 1289 1305 1353 2972 3005 3005 3029", "structure_Å": "C1 0.00 0.00 0.13; C2 0.03 0.81 1.33; H3 0.37 0.42 2.30; C4 -0.30 2.21 1.20; H5 -0.19 2.85 2.09; C6 -1.17 2.61 0.09; C7 -2.44 3.83 0.86; C8 -1.80 5.10 0.98; H9 -2.02 5.71 1.87; C10 -0.67 5.42 0.11; C11 -3.39 3.04 1.63; H12 -3.02 2.27 2.32; O13 -4.63 3.48 1.84; Ru(s) -0.74 1.27 -1.48; Ru(s) -0.50 -1.39 -1.40; Ru(s) 1.54 1.54 -0.08; Ru(s) 1.79 -1.17 -0.15; Ru(s) -0.99 4.00 -1.50; Ru(s) -3.15 2.38 -0.56; Ru(s) -3.41 5.14 -0.66; Ru(s) -1.33 6.69 -1.50; Ru(s) 0.86 6.91 -0.12; Ru(s) 1.20 4.27 -0.11; Ru(s) -5.48 3.51 0.02"}}, "run_times": ["a search for a fragment's poses with the learned potential PET-MAD (93 atoms): 559 s on 16 vCPUs (AMD EPYC).", "a search for a step's saddles with the learned potential PET-MAD (93 atoms): 491 s on 16 vCPUs (AMD EPYC).", "rev-vdW-DF2 search for a saddle and its ends in our DFT code, with the learned potential PET-MAD choosing the steps (93 atoms): 2,349 s on 16 vCPUs (Intel Xeon).", "rev-vdW-DF2 relaxation of a slab in our DFT code (80 atoms): 45 s on 16 vCPUs (AMD EPYC).", "rev-vdW-DF2 single point on a slab in our DFT code, with a search for lower electronic states, 3 runs (80 to 93 atoms): 29 to 1,090 s each on 16 vCPUs (AMD EPYC, Intel Xeon).", "r²SCAN+rVV10 single point on a slab in our DFT code, with a search for lower electronic states, 2 runs (80 to 93 atoms): 156 to 215 s each on 16 vCPUs (AMD EPYC).", "optB88-vdW single point on a slab in our DFT code, with a search for lower electronic states, 2 runs (80 to 93 atoms): 54 to 60 s each on 16 vCPUs (AMD EPYC).", "RPBE single point on a slab in our DFT code, with a search for lower electronic states, 2 runs (80 to 93 atoms): 37 to 67 s each on 16 vCPUs (AMD EPYC).", "searches for saddles and their ends with a learned potential, and not DFT (93 atoms): 29 s on one shared H100.", "rev-vdW-DF2 force constants of an adsorbate by finite differences in our DFT code, 3 runs (93 atoms): 476 to 2,180 s each on 16 vCPUs (AMD EPYC, Intel Xeon)."]}